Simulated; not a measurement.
{"formula": "LiBeN2H5F4", "space_group": "Pna2_1", "property": "Pockels effect", "method": {"name": "r²SCAN perturbation theory for χ⁽²⁾, the Raman tensors, the Born charges and the vibrations at Γ, in a clamped cell at 0 K and at low optical frequency", "program": "The DFT code, with our own scripts for combining those by Veithen, Gonze and Ghosez's formula", "known_error": "In our tests on ten bulk crystals with gaps over 1.5 eV in r²SCAN, a main entry was typically 16% from the measured one and 0.6 to 1.3 times it, but three or four times off against films of AlN and GaN, and other entries were rougher."}, "notes": ["r is in Voigt's notation, with x, y and z along a, b and c. Symmetry gives the entries that aren't listed, and all change sign in the inverted crystal.", "Each largest value is over all polarisations of the light and directions of the field. The field's sense, which isn't given, is the one that makes r positive, and its parts' signs follow that.", "A field E changes the refractive index n by −n³rE/2.", "The groups that contain hydrogen are held in one orientation here. In a real crystal such groups often turn or are disordered, which can average their share of the effect away.", "The remaining notes are on the crystal's structure and ground state.", "The gap in r²SCAN is typically 20 to 30% too narrow, by our tests."], "values": {"largest_r_pm_per_V": 1.43, "largest_n3r_pm_per_V": 4.11, "largest_n3r_over_the_permittivity_along_the_field_pm_per_V": 0.71, "of_the_largest_r": {"light_polarised": "at θ = 47° from z and φ = 0° from x", "field": "at θ = 45° from z and φ = 0° from x", "electrons_part_pm_per_V": 0.26, "ions_part_pm_per_V": 1.18, "clamped_permittivity_along_the_field": 5.81, "vibrations_that_give_most": [{"frequency_cm-1": 72, "part_pm_per_V": 0.35, "kinetic_energy": "60% on F, 26% on N and 10% on H"}, {"frequency_cm-1": 206, "part_pm_per_V": 0.3, "kinetic_energy": "43% on N, 41% on F and 14% on H"}, {"frequency_cm-1": 215, "part_pm_per_V": 0.23, "kinetic_energy": "45% on N, 38% on F and 17% on H"}]}, "r_pm_per_V": {"r13": 1.06, "r51": 1.02, "r33": 0.95, "r23": -0.48, "r42": 0.37}, "electrons_parts_pm_per_V": {"r13": 0.13, "r51": 0.12, "r33": 0.37, "r23": 0.32, "r42": 0.32}, "ions_parts_pm_per_V": {"r13": 0.94, "r51": 0.89, "r33": 0.59, "r23": -0.8, "r42": 0.06}, "refractive_indices_for_light_polarised": {"along a": 1.414, "along b": 1.424, "along c": 1.427}}, "measured": ["Measured: refractive index 1.3983 (at 1064 nm, middle principal value).", "Measured: refractive index 1.4027 (single crystal, at 644 nm, middle principal value).", "Measured: refractive index 1.3962 (at 1064 nm, least principal value).", "Measured: refractive index 1.4061 (single crystal, at 468 nm, least principal value)."], "structure": {"cell": {"a": 9.789, "b": 8.807, "c": 5.046}, "sites": [["Li", "4a", 0.1817, 0.0635, 0], ["Be", "4a", 0.158, 0.8712, 0.4995], ["N", "4a", 0.0222, 0.5868, 0.9861], ["N", "4a", 0.0562, 0.275, 0.4916], ["H", "4a", 0.0099, 0.5397, 0.8009], ["H", "4a", 0.0265, 0.1986, 0.349], ["H", "4a", 0.0463, 0.2265, 0.6766], ["H", "4a", 0.122, 0.6174, 0.0039], ["H", "4a", 0.1575, 0.3009, 0.4593], ["F", "4a", -0.0025, 0.8587, 0.4821], ["F", "4a", 0.195, 0.8868, 0.8003], ["F", "4a", 0.2029, 0.015, 0.3496], ["F", "4a", 0.2215, 0.7274, 0.3803]], "relaxed_in": "r²SCAN", "starting_structure": "a measured one from the Crystallography Open Database"}, "ground_state": {"method": "r²SCAN", "program": "dft", "energy_above_hull_meV_per_atom": 107, "magnetic_order": "none"}, "notes_on_the_results": {"notes": ["The electrons' response keeps r²SCAN's own gap, which is about 6.3 eV on its k-mesh, though a mesh can miss the band edges. The cell is clamped, as above its acoustic resonances, so the part that a piezoelectric strain adds is left out.", "An assumed error of 0.06 eV/Å² in the force constants could change the largest r by about 0.30 pm/V.", "The product n³r is largest for about the same light and field as r.", "The ratio of n³r to the clamped permittivity along the field is largest for about the same light and field as r."]}, "run_times": {"this_property": ["r²SCAN DFPT Raman tensors and χ⁽²⁾ with their ground state (52 atoms, 12 k-points, 45-point k-mesh for the density and further k-points of its own for the field's response): 68 s on 16 vCPUs (Intel Xeon).", "r²SCAN DFPT Γ-point phonons, permittivity and Born charges with their ground state (52 atoms, 24 k-points, further k-points of its own for the field's response): 70 s on 16 vCPUs (AMD EPYC).", "Together these used 37 vCPU-minutes."]}}